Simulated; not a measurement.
{"formula": "Cs2Pu3O6", "space_group": "C2/m", "property": "band gap", "method": {"name": "HSE06, without phonons or spin–orbit coupling", "program": "dft", "known_error": "We have no test on such magnets, and in our tests on four magnetic dioxides of actinides HSE06 missed the measured gap by 0.3 eV on average."}, "notes": ["The least direct gap is taken within one spin.", "HSE06's band edges were sought on its k-mesh, at points where the ground state's bands lie at or near their edges, and where its own levels pointed to a narrower gap. So a place that symmetry doesn't fix is usually taken from those bands, and is only rough.", "HSE06 with spin–orbit coupling isn't set up here for magnets.", "Spin–orbit coupling, which is left out, splits a partly filled f shell, and may change this gap markedly.", "Coordinates of k are in the reciprocal axes of the conventional cell.", "The remaining notes are on the crystal's structure and ground state.", "A partly filled 5f shell has several states in r²SCAN, and a calculation can end in one that is up to 0.1 eV per atom above the lowest, with another gap and another ranking of the magnetic orders.", "r²SCAN can give a metal moments that are too large, or that the real one lacks, and can choose the wrong order."], "caution": "Some of these results are doubtful; see the notes after them.", "structure": {"cell": {"a": 6.243, "b": 10.711, "c": 7.247, "beta": 106.18}, "sites": [["Cs", "4g", 0, 0.1675, 0], ["Pu", "2c", 0, 0, 0.5], ["Pu", "4h", 0, 0.3347, 0.5], ["O", "4i", 0.2741, 0, 0.3427], ["O", "8j", 0.2165, 0.1726, 0.6548]], "relaxed_in": "r²SCAN", "starting_structure": "a calculated one from the Alexandria database"}, "values": {"band_gap_eV": 0.18, "gap_type": "indirect", "valence_top_at": "near k = (0.45, 0.27, −0.48)", "conduction_bottom_at": "near k = (0.5, 0.43, −0.1)", "least_direct_gap_eV": 0.26, "least_direct_gap_at": "near k = (0.5, 0.43, −0.1)", "band_gap_with_spin_orbit_eV": null}, "ground_state": {"method": "r²SCAN", "program": "dft", "energy_above_hull_meV_per_atom": 35, "band_gap_eV": 0.0, "band_gap_with_spin_orbit_eV": 0.0, "magnetic_order": "ferromagnetic", "kind_of_order_is_decided_in_this_method": false}, "notes_on_the_results": {"notes": ["Both edges belong to the majority spin.", "HSE06's state is the lower of two that were found with the d or f orbitals filled differently, by 2 meV per atom.", "The remaining notes are on the crystal's structure and ground state.", "The ground state's moments on plutonium are the spins alone, without the orbital moments that spin–orbit coupling brings. The real moments on plutonium, and their order, may be quite different, or they may vanish.", "The magnetic order is undecided, since the lowest states are too close to rank with confidence.", "r²SCAN puts the filled 5f levels of plutonium too high and the empty ones too low, which can close a gap, and then makes its magnetic order unreliable. Such salts are usually insulators, so the real crystal may well have a gap.", "Spin–orbit coupling takes the ground state's density of states at the Fermi level from 0.39 to 0.56 per eV per atom. So large a change may come from a sharp peak, and is then unreliable."]}, "run_times": {"this_property": ["HSE06 single point with band energies, 16 runs (11 atoms, 63 k-points, spin-polarised): from 12 min (bands at 9 k-points) to 59 min (bands at 15 k-points) on 16 vCPUs, summing to 8.6 h.", "PBEsol+U single point, 2 runs (11 atoms, 12 k-points, spin-polarised): 20 to 27 s each on 4 vCPUs (Intel Xeon).", "PBEsol+U search for the lowest filling of the orbitals (11 atoms, 12 k-points, spin-polarised, light settings): 3.7 min on 4 vCPUs (Intel Xeon).", "Together these used 138 vCPU-hours."]}}